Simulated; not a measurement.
{"formula": "Li4AlRh3O8", "space_group": "R-3m", "property": "orbital make-up of the electronic states", "method": {"name": "r²SCAN, with Löwdin's projections of the states", "program": "our DFT code", "known_error": "In our tests on 61 crystals, our DFT code and VASP agreed within 0.05 eV on a centre and 1 point on a share nine times in ten, but another choice of orbitals often changes a share by 10 to 60% of itself, and typically moves a centre by 0.1 eV, or by 0.3 for an early metal's d and 0.7 for a metal's p."}, "notes": ["Our DFT code projects the states on free atoms' orbitals, made orthogonal by Löwdin's method, and our own script averages over energy, so counts and shares are approximate.", "A shell's centre is the mean energy of the middle 80% of its filled states, over all its element's atoms, and its marks are the means around their 10% and 90% points. Its count includes its share of the bonds, so a formally empty shell has one too.", "What a shell has below the lowest energy that is counted, as in the 2s bands of N, O and F, is left out, so its count can be short.", "Energies are from the valence-band top, and states are counted down to −12 eV. A shell may have gaps between its marks, so its centre is a mean and needn't be a level. Weight in a distant band can pull a mark far out, and the centre too.", "The shares of the highest filled and the lowest empty state are means over any states that are degenerate with them. Those within 0.3 eV can differ, since a flatter band nearby can outweigh that state.", "The rest of the states lies in shells that aren't named, such as most elements' outer s, or in no orbital, as between the atoms. Most metals' empty p shells aren't projected on, so their neighbours' counts and shares take in part of that weight.", "The remaining notes are on the crystal's structure and ground state.", "In our tests on compounds of Rh, Ir, Pd, Pt or Au with oxygen or a halogen, the gap in r²SCAN was typically 30 to 50% narrower than HSE06's, which may itself be too wide."], "values": {"filled_shells": {"Al 3p": {"electrons_per_atom": 0.6, "centre_eV": -5.83, "lower_mark_eV": -6.9, "upper_mark_eV": -2.4}, "Rh 4d": {"electrons_per_atom": 7.4, "centre_eV": -2.46, "lower_mark_eV": -6.4, "upper_mark_eV": -0.3}, "O 2p": {"electrons_per_atom": 5.1, "centre_eV": -4.48, "lower_mark_eV": -6.6, "upper_mark_eV": -1.7}}, "shares_within_0.3_eV_of_the_valence_band_top_percent": {"Rh 4d": 74, "O 2p": 24, "the rest": 2}, "shares_within_0.3_eV_of_the_conduction_band_bottom_percent": {"Rh 4d": 60, "O 2p": 25, "Al 3p": 2, "the rest": 12}, "shares_of_the_highest_filled_state_percent": {"Rh 4d": 61, "O 2p": 38, "the rest": 1}, "shares_of_the_lowest_empty_state_percent": {"Rh 4d": 62, "O 2p": 20, "Al 3p": 2, "the rest": 16}}, "structure": {"cell": {"a": 5.952, "c": 14.189}, "sites": [["Li", "3a", 0, 0, 0], ["Li", "9e", 0.5, 0, 0], ["Al", "3b", 0, 0, 0.5], ["Rh", "9d", 0.5, 0, 0.5], ["O", "6c", 0, 0, 0.2441], ["O", "18h", 0.1564, 0.8436, 0.5747]], "relaxed_in": "r²SCAN", "starting_structure": "a calculated one from the Alexandria database"}, "ground_state": {"method": "r²SCAN", "program": "our DFT code", "energy_above_hull_meV_per_atom": 5, "magnetic_order": "none"}, "run_times": {"this_property": ["Our DFT code, r²SCAN single point with density of states (16 atoms, 5×5×5 k-mesh, 12×12×12 k-mesh for the density of states): 8 s on 16 vCPUs (AMD EPYC)."]}}